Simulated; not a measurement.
{"formula": "AgMg2AlS4", "space_group": "I-42m", "property": "barrier to an ion's migration", "of": {"ion": "Ag", "charge": 1, "mechanism": "interstitial", "path": "the easiest that leads in all three directions"}, "method": {"name": "r²SCAN in a supercell, on paths from nudged elastic bands in the learned potential PET-MAD", "program": "The DFT code, with UPET 0.3.1 and ASE 3.30 for the paths", "known_error": "For insulators' own interstitials we have compared only four barriers with measurements, and plain r²SCAN was 0.2 to 0.4 eV too low for F in three fluorites, and 0.06 for Ag in AgBr."}, "notes": ["The barrier is the least energy, above the lowest form of one isolated interstitial, at which the hops that were found join into one network in three directions. The energy to make the interstitial, its binding to other defects, and zero-point motion are left out.", "The supercell has 64 atoms and repeats every 11.4 Å, with the crystal's lattice held. The interstitial is made by adding Ag⁺, against a uniform background charge, so no polaron goes with it.", "The potential's own figures, the hops' lengths, the neighbours at the saddle and the size corrections come from structures that the learned potential PET-MAD relaxed and DFT didn't. The potential was trained on r²SCAN, and has no notion of charge.", "Each energy has its own size correction, for the strain between the defect and its periodic copies, which the potential finds in a cell of 320 atoms.", "The limiting hop is that of DFT's path, and needn't be the one that sets the potential's own barrier.", "The search follows a limited number of forms and hops, and can miss a lower path.", "Fixed settings of the search for hops, unless a run says otherwise: BFGS relaxes the defect's forms to 0.015 eV/Å or for 150 steps, whichever comes first. Each hop is first relaxed halfway along, in up to 5 of the roomiest ways past the atoms in between. Only hops that may bear on a barrier, and a few more, get a band, by one of those ways. Another way gets one only if its middle lies below that band's top, so a lower way can be missed. A band starts with 5 to 9 images between its ends, and has springs of 1 eV/Å² and the improved tangent. FIRE moves it to 0.3 eV/Å or for 25 steps, and then, with its top image climbing and looser limits for the others, to 0.04 eV/Å or for 80 steps. A band that passes a resting place is split there. A top image that hasn't settled is then moved on its own, by BFGS. A hop is given up if its ends relax to other places, if over 0.12 eV/Å is left on its top image, or if an atom jumps over 2.2 Å between images. In a larger cell BFGS relaxes each form and saddle to 0.01 eV/Å or for 110 steps, with a saddle kept from moving along its unstable mode, or along its band if none is found. It counts as lost there if its fastest atom's distance to one of its 4 nearest neighbours changes by over 0.3 Å. Any band still running 120 minutes into the search is stopped, and so is any relaxation at 180 minutes.", "Fixed settings of the denser bands in PET-MAD: up to 12 hops that still have no saddle, and may decide the easiest path or the barrier that was asked for, get such bands from two starts, and keep the lower. Those have 7 to 35 images between their ends, whatever number the run has set, and springs of 5 eV/Å². FIRE moves them whole for up to 250 steps, and only then do their top images climb, by BFGS. They are given up 220 minutes into the search, and in this potential the search's other two limits on time are 180 minutes longer than usual.", "Fixed settings of DFT's correction of a hop: it takes up to 10 quasi-Newton steps, which start from the potential's force constants and move no atom over 0.2 Å. They end once the next is predicted to change the energy by under 0.02 eV, or 0.06 after the last that is allowed, and that change is added. A saddle whose first forces reach 0.15 eV/Å (rms) is also tested by a step off it, if any step is left.", "The remaining notes are on the crystal's structure and ground state.", "r²SCAN puts Cu's and Ag's filled d levels too high, so such a compound's gap is typically 0.6 to 1.1 eV too narrow, and can close."], "values": {"barrier_in_all_three_directions_eV": 0.78, "hops_calculated_in_DFT": [{"between": "form C and form C", "length_Å": 5.36, "direction": "along c", "saddle_above_the_lowest_form_eV": 0.78}, {"between": "form B and form A", "atoms_move_in_step": false, "atoms_move_by_Å": [4.62, 1.34], "saddle_above_the_lowest_form_eV": 0.79}], "energy_above_the_lowest_form_eV": {"form B": 0.0, "form A": 0.03, "form C": 0.2}, "neighbours_of_the_moving_ion": {"at_the_limiting_saddle": "2 S at 2.36 to 2.50 Å and 1 Mg at 2.71 Å", "nearest_other_atom_there": "S at 2.80 Å", "nearest_S_there_had_they_not_moved": "1.88 to 2.34 Å"}, "size_correction_in_the_barrier_eV": 0.03, "by_the_learned_potential_alone": {"barrier_in_all_three_directions_eV": 0.75, "energies_along_the_limiting_hop_without_size_correction_eV": [0.13, 0.17, 0.21, 0.29, 0.7, 0.7, 0.75, 0.59, 0.58, 0.37, 0.14], "limiting_hop_bows_by_Å": 2.0}}, "structure": {"cell": {"a": 5.718, "c": 10.754}, "sites": [["Ag", "2a", 0, 0, 0], ["Mg", "4d", 0, 0.5, 0.25], ["Al", "2b", 0, 0, 0.5], ["S", "8i", 0.2264, 0.2264, 0.3772]], "relaxed_in": "r²SCAN", "starting_structure": "a calculated one, made by putting other elements into a structure from the Materials Project or the Crystallography Open Database and relaxing it with the learned potential PET-OMat"}, "ground_state": {"method": "r²SCAN", "program": "dft", "energy_above_hull_meV_per_atom": 9, "magnetic_order": "none"}, "notes_on_the_results": {"notes": ["As the potential relaxes it, without DFT, the interstitial can rest in several forms. Form A is at (0.00, 0.00, 0.19), with 4 S at 2.46 to 2.72 Å, 4 Mg at 3.04 Å, 1 Al at 3.35 Å and 1 Ag at 2.71 Å. Form B, which is 0.02 eV lower, is a pair of Ag atoms 2.72 Å apart, in place of one on a site of Ag. Form C, which is 0.14 eV higher, is at (0.00, 0.50, 0.00), with 4 S at 2.52 Å, 2 Mg at 2.89 Å, 2 Al at 2.98 Å and 2 Ag at 2.90 Å.", "For the lowest interstitial, the limiting saddle, the other forms and the other saddle, DFT's energy is that of a structure which the potential relaxed and DFT didn't, since DFT's forces on it were already small. The path also needs 1 other kind of hop, with a lower saddle, which this calculation left to the potential.", "On the potential's interstitial and saddle, r²SCAN found forces of 0.03 eV/Å (rms), for which the change from relaxing, under 0.02 eV, was only estimated.", "Of 25 candidate hops, the potential has a finished band for 20. The search dropped 5 of the 25 beforehand, for lying over about 5 eV halfway or for sliding to another resting place. With no correction for the cell's size, it has the limiting hop's top at 0.75 eV. The lowest hops that this calculation left to the potential are one from form A to form A, in which 2 atoms move together, by 2.06 and 2.06 Å, with its top at 0.05 eV; one from form B to form C, in which 2 atoms move together, by 1.51 and 1.34 Å, at 0.14 eV; one from form A to form C, in which 2 atoms move together, by 2.83 and 2.06 Å, at 0.20 eV.", "The easiest path, which crosses the crystal along a, or along a like direction in a separate row, takes 0.21 eV, by a calculation that rests partly on structures which only the potential relaxed.", "In the supercell the potential has 0.14 eV for the saddle that limits its own easiest path, and on the same structures, with no atom moved, a second potential, PET-OMat, has 0.14 eV."]}, "run_times": {"this_property": ["The learned potential PET-MAD, relaxations and nudged elastic bands for an interstitial's hops, then single points of the smaller cell in PET-OMat (65 atoms, at least 20 paths, minima and saddles relaxed again with 321 atoms): 55 min on 16 vCPUs (AMD EPYC).", "The learned potential PET-MAD, finite-difference Hessian to precondition DFT's steps, 5 runs (65 atoms): 38 to 54 s each on 4 vCPUs (AMD EPYC), summing to 4.2 min.", "r²SCAN single point, 5 runs (65 atoms, 1 k-point, charged cell): 19 to 23 s each on 4 vCPUs (AMD EPYC), summing to 1.7 min.", "Together these used 15 vCPU-hours."]}}